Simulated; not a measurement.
{"formula": "Ac4NiAl3O12", "space_group": "I4/mmm", "property": "relaxed structure and formation energy", "method": {"name": "r²SCAN+U (U = 2.4 eV on Ni)", "program": "dft", "known_error": "On oxides and halides with a U in our tests, it missed measured formation enthalpies by 0.03 eV per atom and volumes by 1% on average."}, "notes": ["A learned potential took the relaxation's first steps, and DFT finished it. No distortion of lower symmetry was looked for, except any that an order of spins or orbitals brings, so the crystal may be unstable against one.", "The values with spin–orbit coupling rest on a further run, with no atom moved and the spins started along c. All the others leave it out.", "The hull is built from a list of measured and predicted phases of these elements, in the same method. Most of those were relaxed by a learned potential and then loosely by DFT, which in a few left the potential's cell as it was.", "The energies of the metals with a U, and of O₂, F₂ and Cl₂, each have a shift that is fitted to measured formation enthalpies.", "A label such as Al1 counts that element's sites, in the structure's order.", "The formation energy is relative to Ni's fitted energy, fcc Al, fcc Ac and O₂'s fitted energy.", "Our list of phases has no other structure of this formula, so none was compared.", "Actinium has no stable isotope, so this crystal is radioactive.", "In our tests on oxides, the gap in r²SCAN with a U missed measured ones by 0.5 eV on average, and was about as often too wide as too narrow.", "r²SCAN+U can choose the wrong magnetic order, or give one to a crystal that really has none.", "With a U, an order of the d orbitals can distort a crystal far more than it really does."], "caution": "Some of these results are doubtful; see the notes after them.", "structure": {"cell": {"a": 7.701, "c": 7.851}, "sites": [["Ni", "2a", 0, 0, 0], ["Al", "2b", 0, 0, 0.5], ["Al", "4c", 0, 0.5, 0], ["Ac", "8f", 0.25, 0.25, 0.25], ["O", "4d", 0, 0.5, 0.25], ["O", "4e", 0, 0, 0.2638], ["O", "8i", 0.2498, 0, 0], ["O", "8j", 0.2457, 0.5, 0]], "relaxed_in": "r²SCAN+U (U = 2.4 eV on Ni)", "before_relaxation": {"source": "a calculated one from the Alexandria database", "space_group": "Im-3m", "cell": {"a": 7.812}, "sites": [["Ni", "2a", 0, 0, 0], ["Al", "6b", 0, 0.5, 0.5], ["Ac", "8c", 0.25, 0.25, 0.25], ["O", "12d", 0.25, 0, 0.5], ["O", "12e", 0.2587, 0, 0]]}}, "values": {"formation_energy_eV_per_atom": -3.36, "energy_above_hull_meV_per_atom": 24, "band_gap_eV": 0.61, "density_g_per_cm3": 8.84, "volume_Å3_per_atom": 11.64, "magnetic_order": "antiferromagnetic", "kind_of_order_is_decided_in_this_method": false, "net_moment_μB_per_formula_unit": 0.0, "formation_energy_with_spin_orbit_eV_per_atom": -3.355, "band_gap_with_spin_orbit_eV": 0.6, "dimensions_of_bonding": 3, "is_polar": false, "nearest_neighbours_Å": {"Al–O": 1.85, "Ni–O": 1.92, "Ac–O": 2.72}, "neighbours": {"Ni": "6 O (4 at 1.92 and 2 at 2.07 Å) [NiO₆ octahedron]", "Al1 and Al2": "6 O at 1.85 to 1.96 Å [AlO₆ octahedron]", "Ac": "12 O (4 at 2.72 and 8 at 2.75 Å) [AcO₁₂ cuboctahedron]", "O1 and O4": "2 Al at 1.89 to 1.96 Å (180° apart) and 4 Ac at 2.72 to 2.75 Å", "O2 and O3": "1 Al at 1.85 to 1.93 Å, 1 Ni at 1.92 to 2.07 Å (Al–O–Ni 180°) and 4 Ac at 2.72 to 2.75 Å"}, "shortest_distances_of_other_pairs_Å": {"Ni–Ac": 3.36, "Al–Ac": 3.36, "Ni–Al": 3.85, "Al–Al": 3.85, "Ac–Ac": 3.85}, "lowest_mixture_of_other_formulas": [{"formula": "AcAlO3", "space_group": "Pm-3m", "share_of_atoms": 0.75, "formation_energy_eV_per_atom": -3.686, "structure_is_from": "the Materials Project"}, {"formula": "AcNiO3", "space_group": "Pm-3m", "share_of_atoms": 0.25, "formation_energy_eV_per_atom": -2.481, "structure_is_from": "the Materials Project"}], "energy_above_that_mixture_meV_per_atom": 24}, "notes_on_the_results": {"notes": ["The crystal's relaxation began in space group Im-3m with 20 atoms in the primitive cell, and didn't keep that symmetry.", "Through its 6 O, Ni shares faces with 8 Ac, and corners with 6 Al. Through its 6 O, each Al shares faces with 8 Ac, and corners with 2 Ni and 4 Al (Al–O–Al 180°). Through its 12 O, Ac shares faces with 2 Ni, 6 Al and 6 Ac, and corners with 12 Ac.", "The magnetic order is undecided, since the lowest states are too close to rank with confidence.", "The starting structure's symmetry leaves electrons in a partly filled degenerate level, so strains that split it were tried too, and led to this state.", "Occupations of the d shells' natural orbitals, out of 1 for each spin, with U = 2.4 eV on Ni: Ni, majority 1.00 × 3, 0.99, 0.62 and minority 1.00, 0.99 × 2, 0.32, 0.23.", "The electrons with a U may settle in several states, and this is the lowest that a search found in this cell. The orbitals with a U have less symmetry than the starting structure, and the atoms were free to follow.", "Whether the band gap is direct is left open, since the calculated cell, of 40 atoms, is nearly 8 copies of a smaller one, whose bands it folds together."]}, "run_times": {"relaxation_and_ground_state": ["The learned potential PET-OMat, first guess at the structure, which DFT may not use (20 atoms): 12 s on 4 vCPUs (AMD EPYC).", "r²SCAN+U single point, 21 runs: from 28 s (20 atoms, 5×5×5 k-mesh, light settings) to 99 s (20 atoms, 5×5×5 k-mesh, spin-polarised, light settings) on 4 vCPUs (Intel Xeon), summing to 22 min.", "r²SCAN+U single point, 11 runs (spin-polarised): from 13 s (40 atoms, 48 k-points, light settings) to 5.8 min (80 atoms, 64 k-points, light settings) on 16 vCPUs, summing to 12 min.", "r²SCAN+U search for the lowest filling of the orbitals, 3 runs (spin-polarised, light settings): from 32 s (40 atoms, 8 k-points) to 1.8 min (20 atoms, 16 k-points) on 4 vCPUs (Intel Xeon), summing to 2.9 min.", "r²SCAN+U relaxation, 6 runs (spin-polarised): from 74 s (20 atoms, 192 k-points, 2 steps) to 5.0 min (20 atoms, 192 k-points, 11 steps) on 16 vCPUs (Intel Xeon), summing to 15 min.", "r²SCAN+U single point with band energies, 3 runs (40 atoms, spin-polarised): from 21 s (36 k-points, bands at 11 k-points) to 81 s (5×5×5 k-mesh, bands at 25 k-points) on 16 vCPUs, summing to 2.8 min.", "r²SCAN+U+SOC single point with band energies (40 atoms, 36 k-points, bands at 11 k-points): 15 min on 16 vCPUs (Intel Xeon).", "Together these used 13 vCPU-hours."]}}